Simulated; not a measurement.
{"formula": "HfFeIrIn", "space_group": "F-43m", "property": "orbital make-up of the electronic states", "method": {"name": "r²SCAN, with Löwdin's projections of the states", "program": "our DFT code", "known_error": "In our tests on 61 crystals, our DFT code and VASP agreed within 0.05 eV on a centre and 1 point on a share nine times in ten, but another choice of orbitals often changes a share by 10 to 60% of itself, and typically moves a centre by 0.1 eV, or by 0.3 for an early metal's d and 0.7 for a metal's p."}, "notes": ["Our DFT code projects the states on free atoms' orbitals, made orthogonal by Löwdin's method, and our own script averages over energy, so counts and shares are approximate.", "A shell's centre is the mean energy of the middle 80% of its filled states, over all its element's atoms, and its marks are the means around their 10% and 90% points. Its count includes its share of the bonds, so a formally empty shell has one too.", "Energies are from the Fermi level, and states are counted down to −12 eV, or −17 for Hf 5d, In 5s and In 5p. A shell may have gaps between its marks, so its centre is a mean and needn't be a level. Weight in a distant band can pull a mark far out, and the centre too.", "Densities of states are of both spins, and are converged to about 5%, except beside narrow peaks and in dips. Those at the Fermi level are averaged over about 0.1 eV, so beside a steep edge they take in its tail.", "The rest of the states lies in shells that aren't named, such as most elements' outer s, or in no orbital, as between the atoms. Most metals' empty p shells aren't projected on, so their neighbours' counts and shares take in part of that weight.", "These states are calculated without spin–orbit coupling, which would split Hf 5d, In 5p and Ir 5d.", "The remaining notes are on the crystal's structure and ground state.", "r²SCAN puts the magnetic metals Cr, Fe and Co too low in energy beside many of their compounds, so one that has been made can seem unstable, most of all where that element is among its competing phases.", "r²SCAN can give a metal moments that are too large, or that the real one lacks, and can choose the wrong order."], "structure": {"cell": {"a": 6.421}, "sites": [["Hf", "4a", 0, 0, 0], ["Fe", "4c", 0.25, 0.25, 0.25], ["Ir", "4d", 0.75, 0.75, 0.75], ["In", "4b", 0.5, 0.5, 0.5]], "relaxed_in": "r²SCAN", "starting_structure": "a calculated one from the Open Quantum Materials Database"}, "values": {"filled_shells": {"Hf 5d": {"electrons_per_atom": 3.1, "centre_eV": -2.73, "lower_mark_eV": -5.8, "upper_mark_eV": -0.6}, "Fe 3d": {"electrons_per_atom": 6.8, "centre_eV": -2.13, "lower_mark_eV": -3.8, "upper_mark_eV": -0.4}, "Ir 5d": {"electrons_per_atom": 8.0, "centre_eV": -2.96, "lower_mark_eV": -4.6, "upper_mark_eV": -1.4}, "In 5s": {"electrons_per_atom": 1.1, "centre_eV": -6.93, "lower_mark_eV": -8.7, "upper_mark_eV": -2.7}, "In 5p": {"electrons_per_atom": 2.5, "centre_eV": -3.49, "lower_mark_eV": -6.1, "upper_mark_eV": -0.8}}, "states_at_the_fermi_level_per_eV_per_atom": 0.43, "mean_states_per_eV_per_atom_in_ranges_from_the_fermi_level": {"−1.5 to 0 eV": 0.83, "−0.3 to 0 eV": 0.69, "0 to 0.3 eV": 0.52, "0 to 1.5 eV": 0.38}, "shares_at_the_fermi_level_percent": {"Fe 3d": 55, "Ir 5d": 14, "Hf 5d": 13, "In 5p": 9, "In 5s": 1, "the rest": 8}, "states_at_the_fermi_level_per_eV_per_atom_of_its_element": {"Hf 5d": 0.23, "Fe 3d": 0.96, "Ir 5d": 0.25, "In 5s": 0.014, "In 5p": 0.15}}, "ground_state": {"method": "r²SCAN", "program": "our DFT code", "energy_above_hull_meV_per_atom": 135, "magnetic_order": "antiferromagnetic"}, "notes_on_the_results": {"notes": ["Within 1.5 eV of the Fermi level the density of states, per eV and atom and averaged over about 0.1 eV, is highest (1.16) at −0.50 eV. It stays above half of that from −1.43 to −0.08 eV. Within 1.5 eV of the Fermi level it is lowest (0.14) at +1.20 eV."]}, "run_times": {"this_property": ["Our DFT code, r²SCAN single point with density of states (16 atoms, 6×6×6 k-mesh, 12×12×12 k-mesh for the density of states, spin-polarised): 1.9 min on 16 vCPUs (AMD EPYC)."]}}